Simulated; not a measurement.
{"formula": "TaNbMo6", "space_group": "P4/mmm", "property": "plasma frequency and Fermi velocity", "method": {"name": "r²SCAN", "program": "The DFT code and BoltzTraP2 26.3.1", "known_error": "In our tests on 28 metals, its plasma frequencies missed the measured ones by 13% in the median and were mostly too high, most of all in the magnets Fe and FeSn, at 1.7 and 2.6 times the measured."}, "notes": ["BoltzTraP2 interpolated the bands from 6930 irreducible k-points. The sums over the Fermi surface are at 300 K, without spin–orbit coupling. The plasma frequency is Drude's, unscreened. All electrons are taken to have one mean free path λ, which isn't calculated. Correlations that make electrons heavier are left out."], "structure": {"cell": {"a": 4.5, "c": 6.363}, "sites": [["Ta", "1a", 0, 0, 0], ["Nb", "1d", 0.5, 0.5, 0.5], ["Mo", "1b", 0, 0, 0.5], ["Mo", "1c", 0.5, 0.5, 0], ["Mo", "4i", 0, 0.5, 0.2505]], "relaxed_in": "r²SCAN", "starting_structure": "a calculated one from the Open Quantum Materials Database"}, "values": {"plasma_frequency_eV": 7.01, "rms_fermi_velocity_1e5_m_per_s": 7.48, "resistivity_times_mean_free_path_1e-16_ohm_m2": 8.27, "lowest_plasma_frequency_eV": 6.96, "highest_plasma_frequency_eV": 7.11, "resistivity_times_mean_free_path_along_best_axis_1e-16_ohm_m2": 8.09, "resistivity_times_mean_free_path_along_worst_axis_1e-16_ohm_m2": 8.36}, "ground_state": {"method": "r²SCAN", "program": "dft", "energy_above_hull_meV_per_atom": 9, "magnetic_order": "none"}, "notes_on_the_results": {"notes": ["The plasma frequency is 6.96 eV in the ab plane and 7.11 along c, with a root mean square of 7.01. On their own k-mesh, these sums have 0.54 states per eV and atom at the Fermi level.", "The resistivity times λ is 8.36 × 10⁻¹⁶ Ω m² in the ab plane and 8.09 along c, with a harmonic mean of 8.27."]}, "run_times": {"this_property": ["r²SCAN single point with band energies, 2 runs (8 atoms, 360 k-points): 17 s (bands at 72 k-points) and 20 s (bands at 168 k-points) on 4 vCPUs (AMD EPYC).", "r²SCAN single point with band energies, 14 runs (8 atoms, 360 k-points): from 6 s (bands at 320 k-points) to 22 s (bands at 1,386 k-points) on 16 vCPUs (AMD EPYC), summing to 3.1 min.", "BoltzTraP2, band interpolation and Boltzmann transport, 5 runs (8 atoms): from 15 s (9 bands, 390 irreducible k-points) to 51 s (10 bands, 2,520 irreducible k-points) on 4 vCPUs (Intel Xeon), summing to 2.2 min.", "BoltzTraP2, band interpolation and Boltzmann transport (8 atoms, 10 bands, 6,930 irreducible k-points): 3.9 min on 32 vCPUs (AMD EPYC).", "Together these used 3.1 vCPU-hours."]}}